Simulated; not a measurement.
{"formula": "Ba2CaPt7B2", "space_group": "R-3m", "property": "electric field gradients and quadrupole couplings", "method": {"name": "r²SCAN", "program": "dft", "known_error": "These runs use's own PAW data, which differ from the ground state's."}, "notes": ["The gradients are for atoms at rest. Vzz is the tensor's principal value of largest size. A coupling is the size of eQVzz/h, for the isotope's tabulated quadrupole moment Q (Stone, IAEA, INDC(NDS)-0833, 2021). A site's number counts its element's sites in the structure's order.", "Spin–orbit coupling is left out, which can move the gradients at and beside Pt. In our tests it moved some heavy elements' by next to nothing, and Bi's in Bi₂Se₃ by over half."], "caution": "Some of these results are doubtful; see the notes after them.", "values": {"sites": {"Ba": {"Vzz_1e21_V_per_m2": -2.9, "asymmetry": 0.0, "isotope": "137Ba", "quadrupole_coupling_size_MHz": 16.5, "highest_NQR_line_MHz": 8.26}, "Ca": {"Vzz_1e21_V_per_m2": 3.82, "asymmetry": 0.0, "isotope": "43Ca", "quadrupole_coupling_size_MHz": 3.77, "highest_NQR_line_MHz": 0.807}, "Pt1": {"Vzz_1e21_V_per_m2": -27.7, "asymmetry": 0.0, "Vzz_axis": "along c"}, "Pt2": {"Vzz_1e21_V_per_m2": -19.2, "asymmetry": 0.75, "Vzz_axis": "at 33° to its shortest bond (to B)"}, "B": {"Vzz_1e21_V_per_m2": -0.24, "asymmetry": 0.0, "isotope": "11B", "quadrupole_coupling_size_MHz": 0.234, "highest_NQR_line_MHz": 0.117}}}, "structure": {"cell": {"a": 5.596, "c": 23.697}, "sites": [["Ba", "6c", 0, 0, 0.1424], ["Ca", "3a", 0, 0, 0], ["Pt", "3b", 0, 0, 0.5], ["Pt", "18h", 0.1647, 0.8353, 0.3953], ["B", "6c", 0, 0, 0.3306]], "relaxed_in": "r²SCAN", "starting_structure": "a calculated one from the Open Quantum Materials Database"}, "ground_state": {"method": "r²SCAN", "program": "dft", "energy_above_hull_meV_per_atom": 0, "magnetic_order": "none"}, "notes_on_the_results": {"notes": ["By Löwdin's projections in the DFT code, Pt1's d orbitals hold 9.09 electrons, and dxy + dx²−y² − (dxz + dyz)/2 − dz² is +0.13, with z along the axis of Vzz; Pt2's d orbitals hold 8.92 electrons, and dxy + dx²−y² − (dxz + dyz)/2 − dz² is +0.18, with z along the axis of Vzz. These counts move charge from anions to cations, so they compare only between sites with like neighbours, and to about 0.03 electron. A positive imbalance makes Vzz more positive, but uneven p orbitals, which aren't counted, often outweigh it.", "The gradient at Pt1 and Pt2 is what is left of large parts that cancel.", "At Ba, Ca and B, a coarser mesh of k-points may change the gradient by up to a quarter, or by 0.04 × 10²¹ V/m² where it is small.", "We haven't compared a gradient at Pt1 and Pt2 with measurement, so the known error doesn't cover it."]}, "run_times": {"this_property": ["r²SCAN single point with electric field gradients (12 atoms, 1,323 k-points): 1.7 min on 4 vCPUs (Intel Xeon).", "r²SCAN single point with electric field gradients on a coarser k-mesh as a check (12 atoms, 500 k-points): 32 s on 4 vCPUs (Intel Xeon).", "r²SCAN single point (12 atoms, 500 k-points): 34 s on 4 vCPUs (AMD EPYC).", "Together these used 11 vCPU-minutes."]}}